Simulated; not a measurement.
{"formula": "Ca2LaIr2", "space_group": "Immm", "property": "optical response and colour of a metal", "method": {"name": "r²SCAN", "program": "dft", "known_error": "In our tests on 21 metals, its reflectance near 633 nm missed the measured one by 4 percentage points in the median, but by 19 to 28 in copper, TiN and AuAl₂, and in an earlier test by 38 in VN."}, "notes": ["The spectrum is that of independent particles, without local fields or spin–orbit coupling. The free electrons' damping isn't calculated, but taken as 0.1 eV. The transitions between bands are smeared by 0.1 eV, and their lifetimes, which would smooth peaks and dips, are left out.", "A reflectance is a flat surface's at normal incidence, and the colour is that of its mirror reflection in daylight. They and ε are means over polarisations. The film is free-standing and has that mean ε, and the sunlight is AM1.5G. The sphere is far smaller than the wavelength, and a value for a range is a mean over photon energy. The dip is the lowest clear local minimum from 390 to 750 nm, and its place is only rough.", "r²SCAN misplaces the f levels of La, so the transitions from or to them are unreliable.", "The lowest plasmon is taken as the first energy at which ε₁ rises through zero with an ε₂ under 2, or under 5 if that zero is sharp. The strongest peak of energy loss can lie far higher. Over 8 eV ε₁ often grazes zero, so the plasmon can be many eV wide, and another zero could have counted. Its energy hasn't been tested against measurement."], "values": {"unscreened_plasma_energy_of_free_electrons_eV": 3.59, "least_unscreened_plasma_energy_over_polarisations_eV": 2.68, "polarisation_of_plasmon_and_onset": "along b", "lowest_plasmon_eV": 11.71, "interband_onset_eV": null, "reflectance_percent": {"450 nm": 48, "550 nm": 52, "633 nm": 49, "650 nm": 49}, "permittivity_at_633_nm": {"ε1": 4.1, "ε2": 18}, "dip_in_reflectance": {"wavelength_nm": 670, "reflectance_percent": 48}, "interband_ε2": {"0.5 eV": 31, "0.75 eV": 15, "1 eV": 29, "1.25 eV": 25, "1.5 eV": 17, "2 eV": 18, "3 eV": 13, "5 eV": 6.9}, "colour_CIELAB": {"L*": 77, "a*": -1, "b*": 3, "C*": 3}, "sunlight_absorbed_by_an_opaque_piece_percent": 49, "daylight_through_a_10_nm_film_percent": 28, "width_of_hyperbolic_range_eV": 0.0, "absorption_of_a_small_sphere_in_water_um2_per_um3": {"400 to 700 nm": 15, "700 to 1350 nm": 5.5}, "mean_interband_ε2_from_800_to_2500_nm": 22}, "structure": {"cell": {"a": 4.432, "b": 6.127, "c": 8.96}, "sites": [["Ca", "4i", 0, 0, 0.3018], ["La", "2b", 0, 0.5, 0.5], ["Ir", "4g", 0, 0.2887, 0]], "relaxed_in": "r²SCAN", "starting_structure": "a calculated one from the Alexandria database"}, "ground_state": {"method": "r²SCAN", "program": "dft", "energy_above_hull_meV_per_atom": 59, "magnetic_order": "none"}, "notes_on_the_results": {"notes": ["The free electrons' plasma energy is 3.59 eV (3.1 along a, 4.6 along b and 2.7 along c). The plasmon is given for light polarised along b, where the crystal conducts best. That polarisation's ε₁ first rises through zero at 0.73 eV, but with an ε₂ of 24 that is too damped to count as a plasmon. The lowest zero that is sharp, or has little loss, is the plasmon at 11.71 eV.", "Up to 8 eV, the mean ε₂ of the transitions between bands has a local peak of 29 at 1.1 eV. For light polarised along b, the ε₂ of the transitions between bands is already over 1 at 0.3 eV, the lowest energy that is looked at, so no onset is given. A clear window, in which it stays under 1 just above the plasmon, is looked for only where the plasmon lies under 5 eV.", "At 633 nm, by axis, ε is 15 + 19i along a, −7.9 + 25i along b and 5.5 + 10i along c. Depending on the polarisation, it reflects 48% along a, 64% along b and 37% along c, a contrast of 27 points.", "The absorption of a small sphere of it in water has no strong, clear peak between 0.5 and 5 eV, but rises to 74 μm² per μm³ by 5 eV. The sphere's plasmon needs ε₁ near −3.5 and a small ε₂.", "From 1.06 eV to 4.53 eV, ε₁ is negative for one polarisation and positive for another, and that is the widest of several such stretches. But to count as hyperbolic it has to be larger in size than ε₂ in both, and no such range is 0.05 eV wide. Within that stretch it comes nearest at 1.36 eV, where ε is 12 + 16i along a, −23 + 32i along b and 6.8 + 13i along c."]}, "run_times": {"this_property": ["r²SCAN single point with independent-particle optics (5 atoms, 576 k-points, 288-point k-mesh for the optics, 100 bands, k·p interpolation between the k-points): 49 s on 4 vCPUs (AMD EPYC)."]}}